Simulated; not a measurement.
{"formula": "SeOF2", "space_group": "P2_1", "property": "spin–orbit splittings at the band edges", "method": {"name": "r²SCAN with spin–orbit coupling", "program": "dft", "known_error": "In our tests on 11 semiconductors with no atom heavier than tellurium, r²SCAN's split-off energies were typically 5% under the measured ones (in Carrier and Wei, arXiv:cond-mat/0403409), while its gaps are usually too narrow, and its spin splittings have had only one test against measurement (Sakano et al., arXiv:1205.3005)."}, "notes": ["The bands, and so the gap, were made self-consistent with spin–orbit coupling, with no atom moved.", "Coordinates of k are in the reciprocal axes of the conventional cell.", "The remaining notes are on the crystal's structure and ground state.", "The gap of a halide in r²SCAN+rVV10 is typically 25 to 35% too narrow, by our tests."], "values": {"r²SCAN_gap_without_the_coupling_eV": 4.84, "r²SCAN_gap_with_the_coupling_eV": 4.76, "valence_top_at": "near k = (0.08, 0, −0.04)", "conduction_bottom_at": "near k = (0.11, 0, 0.28)", "valence_spin_splitting_meV": 9, "valence_spin_splitting_coefficient_α_eV_Å": 0.06, "conduction_spin_splitting_meV": 100}, "structure": {"cell": {"a": 5.203, "b": 7.462, "c": 5.721, "beta": 102.7}, "sites": [["Se", "2a", 0.0323, 0, 0.2916], ["Se", "2a", 0.3633, 0.7084, 0.0867], ["O", "2a", 0.1221, 0.7741, 0.2525], ["O", "2a", 0.2002, 0.504, -0.0068], ["F", "2a", 0.1465, 0.7952, 0.7927], ["F", "2a", 0.2289, 0.4013, 0.591], ["F", "2a", 0.2952, 0.0676, 0.123], ["F", "2a", 0.4809, 0.0781, 0.6601]], "relaxed_in": "r²SCAN+rVV10", "starting_structure": "a calculated one from the Alexandria database"}, "ground_state": {"method": "r²SCAN+rVV10", "program": "dft", "energy_above_hull_meV_per_atom": 78, "magnetic_order": "none"}, "notes_on_the_results": {"notes": ["Without the coupling, neither edge is a threefold level that lies clear of the other bands, so no split-off energy is given.", "Spins at the valence edge: the band's two branches lie 9.1 meV apart. The edge lies 0.103 Å⁻¹ from Γ, where time reversal makes them meet, and 5.9 meV higher than the band there. Near Γ they part by 2αk, with a linear coefficient α of 0.06 eV Å roughly along [3 0 −1] and next to nothing across it. The spins keep mostly to one axis, roughly along [2 0 3]. Their component along it makes up 98% of their squared length, with each direction of k weighted by its splitting squared. Rashba's pattern makes up 61% of the spins' squared length, with the same weights.", "Spins at the conduction edge: the band's two branches lie 103 meV apart, with their spins roughly along [1 0 0]. The edge is a valley away from the k-points at which time reversal makes them meet, so it has no linear coefficient. Of such points the band comes nearest to the edge at the zone-boundary point k = (0, 0.5, 0), 60 meV higher, near which its branches part by 2αk, with α of 0.14 eV Å along [0 1 0] and next to nothing across it.", "The remaining notes are on the crystal's structure and ground state.", "The crystal lies 78 meV per atom above another structure of this formula, a measured one (COD 4031233) in space group Pca2_1, made of separate SeOF₂ molecules."]}, "run_times": {"this_property": ["r²SCAN single point (16 atoms, 40 k-points): 15 s on 4 vCPUs (Intel Xeon).", "r²SCAN single point (16 atoms, 180 k-points): 10 s on 16 vCPUs (Intel Xeon).", "r²SCAN single point with band energies (16 atoms, 40 k-points, bands at 96 k-points): 29 s on 16 vCPUs (Intel Xeon).", "r²SCAN single point with band energies, 2 runs (16 atoms, 40 k-points): 14 s (bands at 15 k-points) and 35 s (bands at 42 k-points) on 4 vCPUs (Intel Xeon).", "r²SCAN+SOC single point with band energies (16 atoms, 40 k-points, with a search for the band edges over many further k-points): 54 s on 16 vCPUs (Intel Xeon).", "Together these used 29 vCPU-minutes."]}}